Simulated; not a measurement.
{"formula": "Cd3ZnTe4", "space_group": "I-42m", "property": "point defect", "of": {"defect": "F on Te's site"}, "method": {"name": "r²SCAN+rVV10 supercell at one k-point, searched from several starting structures in PBEsol, corrected for its size, and set against HSE06's band edges", "program": "VASP 6.6.1, with our DFT code for the band edges and the permittivity, and pydefect 0.10.1 for the correction", "known_error": "Twenty donors' levels were 0.15 eV from measured ones on average, but the seven deeper than 0.1 eV were 0.4 off and the worst 1.4; formation energies were 0.5 eV off for Schottky and Frenkel pairs, nearly all in halides, and a like calculation of neutral oxygen vacancies was 0.8 eV off."}, "notes": ["Charges from +1 to −3 were calculated, in a supercell of 48 atoms whose images lie 12.0 Å apart. There, at one mean-value k-point, away from Γ, VASP relaxed 16 defect structures with PBEsol, and then, with r²SCAN+rVV10, the best at each charge that the defect held. A relaxation stops, often at its first step in the second functional, once it is predicted to gain under 4 meV more in the first or 8 meV in the second, and that gain is counted. One that runs out of steps may have up to 50 meV left. The size correction (after Kumagai and Oba) uses a static permittivity of 10.4 to 10.5 by axis.", "F₂ is taken as no richer than at 1000 K and 1 bar, and all else is at 0 K.", "Only the nearest neighbours are listed, so longer bonds may be left out.", "The remaining notes are on the crystal's structure and ground state.", "The gap in r²SCAN+rVV10 is typically 20 to 30% too narrow, by our tests.", "With spin–orbit coupling a gap in r²SCAN+rVV10 is usually too narrow, so it needn't be nearer the real one than the gap without."], "caution": "Some of these results are doubtful; see the notes after them.", "structure": {"cell": {"a": 6.409, "c": 12.79}, "sites": [["Cd", "2a", 0, 0, 0], ["Cd", "4d", 0, 0.5, 0.25], ["Zn", "2b", 0, 0, 0.5], ["Te", "8i", 0.2377, 0.2377, 0.3803]], "relaxed_in": "r²SCAN+rVV10", "starting_structure": "a calculated one from the Alexandria database"}, "values": {"host_band_gap_eV": 1.71, "stable_charges": [1, -1], "transition_levels": [{"charges": "+1/-1", "above_valence_band_eV": 1.03, "below_conduction_band_eV": 0.68}], "formation_energy_with_fermi_level_at_valence_band_top_eV": {"+1": 0.7, "0": 2.12, "-1": 2.77, "-2": 5.1}, "formation_energy_with_fermi_level_in_mid_gap_eV": 1.56, "growth_for_these_energies": {"favours_the_defect": "most", "chemical_potentials_from_elements_at_0_K_eV": {"F": -3.91, "Te": -1.03}, "in_equilibrium_with": ["elemental Cd", "solid CdTe from the Materials Project", "solid ZnF₂ from the Materials Project"]}, "capture_of_a_carrier": {"charge_before": 0, "captures": "electron", "zero_phonon_line_eV": 1.06, "relaxation_energy_eV": 0.98, "mean_phonon_energy_meV": 10, "huang_rhys_factor": 96.7, "classical_barrier_to_nonradiative_capture_eV": 0.0, "emission_peak_if_radiative_eV": null, "emission_width_at_300_K_eV": null}}, "ground_state": {"method": "r²SCAN+rVV10", "program": "our DFT code", "energy_above_hull_meV_per_atom": 4, "magnetic_order": "none"}, "notes_on_the_results": {"notes": ["Aligned by the mean electrostatic potential, HSE06's valence-band top lies 0.23 eV below r²SCAN+rVV10's, and its conduction-band bottom 0.19 eV above r²SCAN+rVV10's, whose gap is 1.29 eV with the supercell's settings. These values leave out spin–orbit coupling, which narrows the ground state's gap by 0.27 eV. Unless it is said below, a deep level stays put while those edges move, so its depth changes by that edge's shift.", "The level (+1/−1) takes more than one electron at once (negative U), and there the charge 0 lies 0.38 eV higher.", "At a charge of +1, it has 1 Zn at 2.00 Å and 2 Cd at 2.59 to 2.66 Å, where Te had 1 Zn at 2.64 Å and 3 Cd at 2.82 Å (of which 1 Cd is now 4.21 Å away), and lies 0.7 Å off the site, and one Cd atom has moved 0.7 Å away from the defect's site. At a charge of −1, it has 1 Zn at 1.96 Å and 2 Cd at 2.44 to 2.51 Å, where Te had 1 Zn at 2.64 Å and 3 Cd at 2.82 Å (of which 1 Cd is now 3.22 Å away), and lies 1.2 Å off the site, and 3 Cd atoms have moved 0.8 to 0.9 Å towards the defect's site.", "These energies put the crystal 4 meV per atom above its competing phases of other formulas, which is within the functional's error, so it is taken as level with them, which narrows the chemical potentials' range or fixes them.", "At a charge of 0 the defect can capture an electron from the conduction-band bottom, which frees 1.06 eV. The atoms then move, by 15.9 amu^½ Å in mass-weighted distance, and give 0.98 eV to phonons, so the emission peaks at 0.08 eV. Of that relaxation, 0.07 eV is the correction for the cell's size, mostly for the ions' polarisation beyond it. The motion and its forces are only those within the cell. By the forces that set off that motion, the phonons' mean energy is 10 meV, and so the Huang–Rhys factor is 97. That makes the band 0.23 eV wide at half its height in the cold, and 0.53 eV at 300 K. The two states' parabolas cross 0.00 eV up, which is the classical barrier to capture without light. Any error in HSE06's gap passes into these energies. This capture is at the level (0/−1), 0.65 eV above the valence-band top and 1.06 eV below the conduction-band bottom. That isn't among the levels above, since the state at a charge of 0 misses being stable by 0.38 eV where it comes nearest. In that state, with one unpaired electron and 60% of the atoms' spin on two Cd, two Te and one F, it has 1 Zn at 1.97 Å and 2 Cd at 2.43 Å, where Te had 1 Zn at 2.64 Å and 3 Cd at 2.82 Å (of which 1 Cd is now 3.71 Å away), and lies 0.7 Å off the site. Stiff modes rule the phonons' mean energy, so the Huang–Rhys factor is a lower bound. By these energies so much of what the capture frees goes to phonons that it would hardly give light, so its peak and width are only for information. In our tests in GaN, this method's emission peaks were 0.15 to 0.9 eV too low.", "With the Fermi level at the valence-band top, the formation energy is 7.61 eV at a charge of −3. By these runs that charge is never stable, and in a larger cell the defect may not keep it."]}, "run_times": {"this_property": ["Our DFT code, r²SCAN single point, 2 runs (8 atoms): 5 s (32 k-points) and 12 s (147 k-points) on 4 vCPUs (Intel Xeon).", "Our DFT code, r²SCAN single point with band energies, 3 runs (8 atoms): from 6 s (32 k-points, bands at 3 k-points) to 19 s (32 k-points, bands at 39 k-points) on 4 vCPUs, summing to 40 s.", "Our DFT code, HSE06 single point (8 atoms, 75 k-points): 46 s on 16 vCPUs (Intel Xeon).", "Our DFT code, r²SCAN DFPT Γ-point phonons, permittivity and Born charges with their ground state (8 atoms, 5×5×5 k-mesh, 7×7×7 k-mesh for the density and further k-points of its own for the field's response): 4.1 min on 4 vCPUs (Intel Xeon 6975P-C).", "pydefect, finite-size charge corrections, 19 runs: 1 to 3 s each on 4 vCPUs, summing to 46 s.", "Its runs, timed or not, include those on the perfect crystal, and any on an element, but not those behind its hull of competing phases."]}}